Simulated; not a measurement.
{"formula": "Bi2P4O13", "space_group": "C2/c", "property": "point defect", "of": {"defect": "O vacancy", "site": ["O", "8f", 0.112, 0.4926, 0.3935]}, "method": {"name": "HSE06 supercell at one k-point, with the atoms held where r²SCAN left them after a search in PBEsol, and corrected for its size", "program": "VASP 6.6.1, with our DFT code for the band gap and the permittivities, and pydefect 0.10.1 for the correction", "known_error": "Seven anion vacancies' levels were 0.5 eV from measured ones on average."}, "notes": ["Only the nearest neighbours are listed, so longer bonds may be left out.", "The remaining notes are on the crystal's structure and ground state.", "With spin–orbit coupling a gap in r²SCAN is usually too narrow, so it needn't be nearer the real one than the gap without."], "caution": "Some of these results are doubtful; see the notes after them.", "structure": {"cell": {"a": 12.035, "b": 6.906, "c": 13.291, "beta": 106.4}, "sites": [["Bi", "8f", 0.1963, -0.0003, 0.0597], ["P", "8f", 0.0105, 0.3569, 0.3632], ["P", "8f", 0.2303, 0.4942, 0.1592], ["O", "4e", 0, 0.267, 0.25], ["O", "8f", 0.0018, 0.1941, 0.4343], ["O", "8f", 0.0966, 0.4994, 0.1569], ["O", "8f", 0.112, 0.4926, 0.3935], ["O", "8f", 0.1999, 0.0061, 0.7272], ["O", "8f", 0.2476, 0.1802, 0.9025], ["O", "8f", 0.249, 0.3276, 0.5988]], "relaxed_in": "r²SCAN", "starting_structure": "a measured one from the Crystallography Open Database"}, "values": {"host_band_gap_eV": 6.33, "stable_charges": [2, 0, -1, -2], "transition_levels": [{"charges": "+2/0", "above_valence_band_eV": 3.1, "below_conduction_band_eV": 3.23}, {"charges": "0/-1", "above_valence_band_eV": 4.88, "below_conduction_band_eV": 1.45}, {"charges": "-1/-2", "above_valence_band_eV": 6.09, "below_conduction_band_eV": 0.25}]}, "ground_state": {"method": "r²SCAN", "program": "our DFT code", "energy_above_hull_meV_per_atom": 0, "magnetic_order": "none"}, "notes_on_the_results": {"notes": ["Charges from +2 to −2 were calculated, in a supercell of 114 atoms whose images lie 12.0 Å apart. There, at one mean-value k-point, away from Γ, VASP relaxed twelve defect structures with PBEsol, and then, with r²SCAN, the best at each charge that the defect held. A relaxation stops, often at its first step in the second functional, once it is predicted to gain under 4 meV more in the first or 8 meV in the second, and that gain is counted. One that runs out of steps may have up to 50 meV left. The size correction (after Kumagai and Oba) uses a static permittivity of 10.0 to 17.5 by axis. Of three sites it is on the one that is lowest at a charge of +2, by 2.83 and 3.03 eV in PBEsol. Its other charges were started only there, and on another site its levels may differ. Of the seven sites that O has, only three were calculated.", "VASP then ran HSE06 on five of the defect's structures and on the perfect cell, with the atoms held. Those are the states that were stable in r²SCAN or might become so, and the hybrid hasn't tested any other charge. The valence-band top is the perfect cell's highest level, moved by r²SCAN's step from its k-point to the true top, and the gap of 6.3 eV is HSE06's by our DFT code. These values leave out spin–orbit coupling, which narrows the ground state's gap by 1.00 eV.", "As the Fermi level rises through the gap, the defect's charge goes from +2 to 0, then −1, then −2. (+2/0) lies 3.10 eV above the valence-band top and 3.23 eV below the conduction-band bottom. It takes more than one electron at once (negative U), and there the charge +1 lies 1.05 eV higher. (0/−1) lies 4.88 eV above the valence-band top and 1.45 eV below the conduction-band bottom. (−1/−2) lies 6.09 eV above the valence-band top and 0.25 eV below the conduction-band bottom.", "Counting from the valence-band top, the study from r²SCAN's energies, in the same gap, has (+2/0) at 3.00 eV; (0/−1) at 4.94 eV; (−1/−2) at 6.07 eV.", "At a charge of +2, one P atom nearby moves 1.5 Å away from the site, and then has 4 O at 1.47 to 1.62 Å. At a charge of 0, its nearest P (at first 1.50 Å away) moves about 0.2 Å inwards. At a charge of −1, with one unpaired electron and 80% of the atoms' spin on one Bi, its nearest P (at first 1.50 Å away) moves by under 0.05 Å on average. At a charge of −2, its nearest P (at first 1.50 Å away) moves about 0.15 Å outwards.", "That near the conduction-band bottom, and at so high a charge, (−1/−2) may not lie in the gap at all, given the error of the correction for the cell's size.", "In the study in r²SCAN, the last electron at a charge of −1 and −2 is bound hardly more deeply, if at all, than one that traps itself in the perfect crystal, which gains 1.31 eV with its self-interaction avoided. So it may belong or pass to the host, and those charges may not be stable. In such a compound of Bi, HSE06's gap may be too wide as well as too narrow, and the levels' depths err with it.", "The remaining notes are on the crystal's structure and ground state.", "Without spin–orbit coupling, a wide gap in r²SCAN of an oxide of Bi is typically within about 10% of the measured edge of absorption."]}, "run_times": {"this_property": ["Our DFT code, r²SCAN single point (38 atoms, 24 k-points): 23 s on 4 vCPUs (AMD EPYC).", "Our DFT code, r²SCAN single point (38 atoms, 72 k-points): 15 s on 16 vCPUs (AMD EPYC).", "Our DFT code, HSE06 single point with band energies (38 atoms, 15 k-points, bands at 5 k-points): 4.8 min on 16 vCPUs (AMD EPYC).", "Our DFT code, r²SCAN single point with band energies (38 atoms, 50 k-points, bands at 4 k-points): 34 s on 4 vCPUs (Intel Xeon 6975P-C).", "Our DFT code, r²SCAN DFPT Γ-point phonons, permittivity and Born charges with their ground state (38 atoms, 24 k-points, further k-points of its own for the field's response): 2.4 min on 16 vCPUs (AMD EPYC).", "pydefect, finite-size charge corrections, 18 runs: 2 to 3 s each on 4 vCPUs, summing to 46 s.", "Its runs, timed or not, include those on the perfect crystal, and the semilocal search for the defect's structures."]}}